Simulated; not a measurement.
{"formula": "Ba4Bi2O9", "space_group": "P-1", "property": "refractive index and optical absorption", "method": {"name": "r²SCAN by independent particles, moved to HSE06's gap, without excitons, local fields, phonons or spin–orbit coupling", "program": "dft", "known_error": "In our tests on 54 crystals with direct gaps over 1.2 eV, it missed the refractive index measured below the gap by 3% on average, while Abbe numbers were about a quarter too high, and absorption near the edge was often only half the measured."}, "notes": ["If p, d or f levels of Bi form a band edge, spin–orbit coupling mixes them, which can brighten a weak or forbidden transition, though not one that parity forbids, and can shrink the spread between polarisations.", "The onsets share the error of HSE06's gap. In our tests on 150 semiconductors to which it gave 1 to 4 eV, HSE06 missed the measured gap by 0.3 eV on average, and was up to about 1 eV too narrow in ionic ones.", "The remaining notes are on the crystal's structure and ground state.", "The gap in r²SCAN is typically 20 to 30% too narrow, by our tests."], "structure": {"cell": {"a": 6.242, "b": 8.797, "c": 11.012, "alpha": 113.94, "beta": 105.86, "gamma": 90.93}, "sites": [["Ba", "2i", 0.151, 0.3879, 0.3097], ["Ba", "2i", 0.1507, 0.9104, 0.3111], ["Ba", "2i", 0.3263, 0.3265, 0.6594], ["Ba", "2i", 0.4948, 0.7435, 0.9952], ["Bi", "1a", 0, 0, 0], ["Bi", "1c", 0, 0.5, 0], ["Bi", "2i", 0.3484, 0.8445, 0.6771], ["O", "2i", 0.0547, 0.7604, 1.0048], ["O", "2i", 0.0675, 0.8115, 0.5141], ["O", "2i", 0.1261, 0.9347, 0.8263], ["O", "2i", 0.2238, 0.425, 0.8883], ["O", "2i", 0.2553, 0.5732, 0.1871], ["O", "2i", 0.2858, 0.6229, 0.687], ["O", "2i", 0.3267, 0.112, 0.1364], ["O", "2i", 0.4318, 0.2324, 0.4375], ["O", "2i", 0.4349, 0.0906, 0.7291]], "relaxed_in": "r²SCAN", "starting_structure": "a guess, made by putting other elements into another crystal's structure, and relaxing or resizing it with learned potentials"}, "values": {"refractive_index_at_long_wavelengths": 2.1, "electronic_permittivity": 4.42, "refractive_index_at_589_nm": 2.23, "refractive_index_at_589_nm_by_polarisation": {"at 30° from a": 2.21, "at 38° from c": 2.22, "at 13° from b": 2.26}, "birefringence_at_long_wavelengths": 0.036, "birefringence_at_589_nm": 0.048, "abbe_number": null, "onset_of_direct_absorption_at_1_per_μm_eV": 2.65, "onset_above_band_gap_eV": 0.42, "onset_of_direct_absorption_at_10_per_μm_eV": 3.0, "direct_absorption_at_589_nm_per_μm": 0, "efficiency_of_an_ideal_solar_cell_0.5_μm_thick_by_direct_absorption_percent": 8.8}, "ground_state": {"method": "r²SCAN", "program": "dft", "energy_above_hull_meV_per_atom": 0, "magnetic_order": "none"}, "notes_on_the_results": {"notes": ["Every transition is moved up by 0.88 eV, which makes the least direct gap 2.24 eV, as in HSE06. That is also its band gap, to within 0.02 eV.", "The transition across r²SCAN's least direct gap, at Γ, is forbidden or nearly so: its Kane energy 2|p|²/m is under 0.01 eV. The first transition at that point whose mean Kane energy is 1 eV or more lies 2.95 eV higher.", "Direct absorption that is under 1 per μm, but can still matter in a thick piece, begins at the least direct gap of 2.24 eV.", "Some polarisation reaches 1 per μm at 2.59 eV, and at 2.71 eV all of them do, a spread of 0.12 eV. The first polarisation lies at 29° from a and the last at 22° from c, 85° apart.", "Up to 9 eV, the mean ε₂, smoothed, has peaks of 2.1 at 3.3 eV, 3.1 at 4.5 eV and 4.9 at 7.3 eV.", "The mean index rises by 0.1695 from 656 to 486 nm, for an Abbe number of 7.3, which doesn't count, since the crystal absorbs at or near those wavelengths.", "Sunlight (AM1.5G) offers 10.0 mA/cm² above the band gap of 2.23 eV, of which a film 500 nm thick on a mirror, with no reflection at its front, absorbs 5.0. With only the radiative loss of a perfect absorber with that gap, a film's efficiency would be 8.8%."]}, "run_times": {"this_property": ["HSE06 single point with band energies (30 atoms, 20 k-points, bands at 1 k-point): 31 s on 32 vCPUs (AMD EPYC).", "r²SCAN single point with independent-particle optics, 2 runs (30 atoms, 45 k-points): 25 s (1 k-point for the optics, 81 empty bands) and 14 min (145 empty bands) on 16 vCPUs (AMD EPYC).", "Together these used 4.2 vCPU-hours."]}}